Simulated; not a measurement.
{"formula": "C7H14N4O3", "space_group": "P-1", "property": "electric field gradients and quadrupole couplings", "method": {"name": "r²SCAN+rVV10", "program": "dft", "known_error": "In our tests on 74 crystals, 83 quadrupole couplings of various elements lay typically 10% from the measured ones, and within 25% four times in five, though small ones can be far off."}, "notes": ["The gradients are for atoms at rest. Vzz is the tensor's principal value of largest size. A coupling is the size of eQVzz/h, for the isotope's tabulated quadrupole moment Q (Stone, IAEA, INDC(NDS)-0833, 2021). A site's number counts its element's sites in the structure's order.", "Our tests had no ²H, and no ¹⁴N in a molecule. Where water or a CH₃, NH₃ or NH₄ group turns, a measured coupling is an average, and can be far smaller.", "The remaining notes are on the crystal's structure and ground state.", "In a crystal of molecules, the gap in r²SCAN+rVV10 was typically 35 to 45% narrower than by G₀W₀ in our tests."], "caution": "Some of these results are doubtful; see the notes after them.", "structure": {"cell": {"a": 7.887, "b": 8.231, "c": 8.585, "alpha": 103.66, "beta": 105.26, "gamma": 114.08}, "sites": [["C", "2i", 0.0054, 0.2235, 0.1803], ["C", "2i", 0.0475, 0.8412, 0.3614], ["C", "2i", 0.2268, 0.7454, 0.189], ["C", "2i", 0.2219, 0.8901, 0.309], ["C", "2i", 0.3866, 0.7973, 0.1393], ["C", "2i", 0.4101, 0.6624, 0.01], ["C", "2i", 0.4741, 0.8743, 0.6693], ["H", "2i", 0.0535, 0.1164, 0.7097], ["H", "2i", -0.04, 0.6871, 0.3302], ["H", "2i", 0.095, 0.6566, 0.6556], ["H", "2i", 0.1001, 0.9221, 0.501], ["H", "2i", 0.1566, 0.4937, 0.382], ["H", "2i", 0.1082, 0.5963, 0.1371], ["H", "2i", 0.1586, 0.1447, 0.0514], ["H", "2i", 0.2992, 0.382, 0.2102], ["H", "2i", 0.3913, 0.6907, 0.8902], ["H", "2i", 0.344, 0.9741, 0.8239], ["H", "2i", 0.3833, 0.4825, 0.5998], ["H", "2i", 0.404, 0.2973, 0.5472], ["H", "2i", 0.2971, 0.5138, -0.0233], ["H", "2i", 0.4388, 0.3194, 0.936], ["O", "2i", 0.1561, 0.9389, 0.8943], ["O", "2i", 0.3318, 0.7033, 0.6098], ["O", "2i", 0.4382, 0.41, 0.647], ["N", "2i", 0.0227, 0.3692, 0.3073], ["N", "2i", 0.1617, 0.2598, 0.1322], ["N", "2i", 0.3676, 0.075, 0.3785], ["N", "2i", 0.4677, 0.015, 0.7882]], "relaxed_in": "r²SCAN+rVV10", "starting_structure": "a measured one from the Crystallography Open Database"}, "values": {"sites": {"C1": {"Vzz_1e21_V_per_m2": 2.95, "asymmetry": 0.1}, "C2": {"Vzz_1e21_V_per_m2": 0.79, "asymmetry": 0.56}, "C3": {"Vzz_1e21_V_per_m2": 1.3, "asymmetry": 0.07}, "C4": {"Vzz_1e21_V_per_m2": 4.41, "asymmetry": 0.4}, "C5": {"Vzz_1e21_V_per_m2": 3.88, "asymmetry": 0.91}, "C6": {"Vzz_1e21_V_per_m2": 1.13, "asymmetry": 0.15}, "C7": {"Vzz_1e21_V_per_m2": 2.47, "asymmetry": 0.76}, "H1": {"Vzz_1e21_V_per_m2": 2.72, "asymmetry": 0.02, "isotope": "2H", "quadrupole_coupling_size_MHz": 0.188, "highest_NQR_line_MHz": 0.142}, "H2": {"Vzz_1e21_V_per_m2": 2.82, "asymmetry": 0.03, "isotope": "2H", "quadrupole_coupling_size_MHz": 0.195, "highest_NQR_line_MHz": 0.148}, "H3": {"Vzz_1e21_V_per_m2": 3.17, "asymmetry": 0.21, "isotope": "2H", "quadrupole_coupling_size_MHz": 0.219, "highest_NQR_line_MHz": 0.176}, "H4": {"Vzz_1e21_V_per_m2": 2.83, "asymmetry": 0.03, "isotope": "2H", "quadrupole_coupling_size_MHz": 0.196, "highest_NQR_line_MHz": 0.148}, "H5": {"Vzz_1e21_V_per_m2": 3.37, "asymmetry": 0.17, "isotope": "2H", "quadrupole_coupling_size_MHz": 0.233, "highest_NQR_line_MHz": 0.185}, "H6": {"Vzz_1e21_V_per_m2": 2.92, "asymmetry": 0.09, "isotope": "2H", "quadrupole_coupling_size_MHz": 0.202, "highest_NQR_line_MHz": 0.156}, "H7": {"Vzz_1e21_V_per_m2": 3.06, "asymmetry": 0.2, "isotope": "2H", "quadrupole_coupling_size_MHz": 0.212, "highest_NQR_line_MHz": 0.169}, "H8": {"Vzz_1e21_V_per_m2": 2.98, "asymmetry": 0.2, "isotope": "2H", "quadrupole_coupling_size_MHz": 0.206, "highest_NQR_line_MHz": 0.165}, "H9": {"Vzz_1e21_V_per_m2": 2.72, "asymmetry": 0.03, "isotope": "2H", "quadrupole_coupling_size_MHz": 0.188, "highest_NQR_line_MHz": 0.142}, "H10": {"Vzz_1e21_V_per_m2": 2.14, "asymmetry": 0.23, "isotope": "2H", "quadrupole_coupling_size_MHz": 0.148, "highest_NQR_line_MHz": 0.12}, "H11": {"Vzz_1e21_V_per_m2": 4.01, "asymmetry": 0.11, "isotope": "2H", "quadrupole_coupling_size_MHz": 0.277, "highest_NQR_line_MHz": 0.215}, "H12": {"Vzz_1e21_V_per_m2": 3.34, "asymmetry": 0.13, "isotope": "2H", "quadrupole_coupling_size_MHz": 0.231, "highest_NQR_line_MHz": 0.18}, "H13": {"Vzz_1e21_V_per_m2": 2.81, "asymmetry": 0.05, "isotope": "2H", "quadrupole_coupling_size_MHz": 0.194, "highest_NQR_line_MHz": 0.148}, "H14": {"Vzz_1e21_V_per_m2": 2.81, "asymmetry": 0.05, "isotope": "2H", "quadrupole_coupling_size_MHz": 0.194, "highest_NQR_line_MHz": 0.148}, "O1": {"Vzz_1e21_V_per_m2": 12.1, "asymmetry": 0.79, "isotope": "17O", "quadrupole_coupling_size_MHz": 7.49, "highest_NQR_line_MHz": 2.05}, "O2": {"Vzz_1e21_V_per_m2": -12.4, "asymmetry": 0.83, "isotope": "17O", "quadrupole_coupling_size_MHz": 7.69, "highest_NQR_line_MHz": 2.09}, "O3": {"Vzz_1e21_V_per_m2": -13.7, "asymmetry": 0.87, "isotope": "17O", "quadrupole_coupling_size_MHz": 8.47, "highest_NQR_line_MHz": 2.29}, "N1": {"Vzz_1e21_V_per_m2": -7.94, "asymmetry": 0.28, "Vzz_axis": "at 86° to the line to its nearest atom, an H", "isotope": "14N", "quadrupole_coupling_size_MHz": 3.92, "highest_NQR_line_MHz": 3.22}, "N2": {"Vzz_1e21_V_per_m2": -7.29, "asymmetry": 0.39, "Vzz_axis": "at 82° to the line to its nearest atom, an H", "isotope": "14N", "quadrupole_coupling_size_MHz": 3.6, "highest_NQR_line_MHz": 3.05}, "N3": {"Vzz_1e21_V_per_m2": -7.19, "asymmetry": 0.3, "Vzz_axis": "at 57° to its shortest bond (to C)", "isotope": "14N", "quadrupole_coupling_size_MHz": 3.55, "highest_NQR_line_MHz": 2.93}, "N4": {"Vzz_1e21_V_per_m2": -3.82, "asymmetry": 0.81, "Vzz_axis": "at 90° to the line to its nearest atom, an H", "isotope": "14N", "quadrupole_coupling_size_MHz": 1.89, "highest_NQR_line_MHz": 1.8}}}, "ground_state": {"method": "r²SCAN+rVV10", "program": "dft", "energy_above_hull_meV_per_atom": 80, "magnetic_order": "none"}, "notes_on_the_results": {"notes": ["By Löwdin's projections, N1's p orbital along the axis of Vzz holds 1.70 electrons, and the two across it 1.29 each on average; N2's p orbital along the axis of Vzz holds 1.68 electrons, and the two across it 1.29 each on average; N3's p orbital along the axis of Vzz holds 1.57 electrons, and the two across it 1.20 each on average. These counts move charge from anions to cations, so they compare only between sites with like neighbours, and to about 0.03 electron. In our tests such counts followed large changes of a gradient, but not always those of about 10%.", "Where the asymmetry is near 1, Vzz's sign and axis say little.", "The remaining notes are on the crystal's structure and ground state.", "Its volume ends 8% smaller than in the measured structure from which it began. The calculation leaves out thermal and zero-point expansion."]}, "run_times": {"this_property": ["r²SCAN+rVV10 single point with electric field gradients (56 atoms, 100 k-points): 31 s on 16 vCPUs (Intel Xeon).", "r²SCAN+rVV10 single point (56 atoms, 100 k-points): 22 s on 16 vCPUs (AMD EPYC).", "Together these used 14 vCPU-minutes."]}}